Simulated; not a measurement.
{"formula": "Rb3PaNp3S8", "space_group": "R-3m", "property": "orbital make-up of the electronic states", "method": {"name": "r²SCAN+rVV10, with Löwdin's projections of the states", "program": "our DFT code", "known_error": "In our tests on 61 crystals, our DFT code and VASP agreed within 0.05 eV on a centre and 1 point on a share nine times in ten, but another choice of orbitals often changes a share by 10 to 60% of itself, and typically moves a centre by 0.1 eV, or by 0.3 for an early metal's d and 0.7 for a metal's p."}, "notes": ["Our DFT code projects the states on free atoms' orbitals, made orthogonal by Löwdin's method, and our own script averages over energy, so counts and shares are approximate.", "A shell's centre is the mean energy of the middle 80% of its filled states, over all its element's atoms, and its marks are the means around their 10% and 90% points. Its count includes its share of the bonds, so a formally empty shell has one too.", "Energies are from the valence-band top, and states are counted down to −12 eV, or −17 for Rb 4p, Pa 6d, Np 6d and S 3p. A shell may have gaps between its marks, so its centre is a mean and needn't be a level. Weight in a distant band can pull a mark far out, and the centre too.", "In reality the 5f states of Pa and Np are much changed by spin–orbit coupling and by correlation, which are left out, so their figures are only a rough guide.", "The shares of the highest filled and the lowest empty state are means over any states that are degenerate with them. Those within 0.3 eV can differ, since a flatter band nearby can outweigh that state.", "The rest of the states lies in shells that aren't named, such as most elements' outer s, or in no orbital, as between the atoms. Most metals' empty p shells aren't projected on, so their neighbours' counts and shares take in part of that weight.", "The d shells of Pa and Np are wide enough to take in part of the neighbours' states, so their weight in the filled states can be too high.", "These states are calculated without spin–orbit coupling, which would split Rb 4p.", "The remaining notes are on the crystal's structure and ground state.", "Few compounds of Pa have been made, so a missing competing phase is likelier than usual.", "A partly filled 5f shell has several states in r²SCAN, and a calculation can end in one that is up to 0.1 eV per atom above the lowest, with another gap and another ranking of the magnetic orders.", "The ground state's moments on protactinium and neptunium are the spins alone, without the orbital moments that spin–orbit coupling brings. The real moments on protactinium and neptunium, and their order, may be quite different, or they may vanish.", "r²SCAN puts the filled 5f levels of protactinium and neptunium too high and the empty ones too low, so the real gap may be much wider than r²SCAN's.", "r²SCAN+rVV10 can choose the wrong magnetic order, or give one to a crystal that really has none."], "caution": "The crystal's structure or ground state is in some doubt; see the notes after the results.", "values": {"filled_shells": {"Rb 4p": {"electrons_per_atom": 6.0, "centre_eV": -12.18, "lower_mark_eV": -12.7, "upper_mark_eV": -12.0}, "Pa 6d": {"electrons_per_atom": 2.4, "centre_eV": null, "lower_mark_eV": null, "upper_mark_eV": -3.1}, "Pa 5f": {"electrons_per_atom": 1.8, "centre_eV": -1.25, "lower_mark_eV": -3.5, "upper_mark_eV": 0.0}, "Np 6d": {"electrons_per_atom": 1.9, "centre_eV": null, "lower_mark_eV": null, "upper_mark_eV": -2.9}, "Np 5f": {"electrons_per_atom": 4.2, "centre_eV": -1.07, "lower_mark_eV": -2.5, "upper_mark_eV": -0.7}, "S 3p": {"electrons_per_atom": 4.7, "centre_eV": -3.6, "lower_mark_eV": -4.6, "upper_mark_eV": -2.8}}, "shares_within_0.3_eV_of_the_valence_band_top_percent": {"Pa 5f": 91, "Np 5f": 5, "S 3p": 2, "Np 6d": 1, "the rest": 1}, "shares_within_0.3_eV_of_the_conduction_band_bottom_percent": {"Np 6d": 39, "Pa 6d": 15, "Pa 5f": 14, "S 3p": 11, "Np 5f": 8, "the rest": 13}, "shares_of_the_highest_filled_state_percent": {"Pa 5f": 91, "Np 5f": 5, "S 3p": 2, "the rest": 1}, "shares_of_the_lowest_empty_state_percent": {"Np 6d": 46, "Pa 6d": 25, "S 3p": 12, "the rest": 17}, "other_spins_edge_below_the_valence_band_top_eV": 2.59, "other_spins_edge_above_the_conduction_band_bottom_eV": 0.47, "top_and_bottom_have_opposite_spins": false}, "structure": {"cell": {"a": 8.267, "c": 23.036}, "sites": [["Rb", "9d", 0.5, 0, 0.5], ["Pa", "3a", 0, 0, 0], ["Np", "9e", 0.5, 0, 0], ["S", "6c", 0, 0, 0.2684], ["S", "18h", 0.1627, 0.8373, 0.0636]], "relaxed_in": "r²SCAN+rVV10", "starting_structure": "a calculated one from the Alexandria database"}, "ground_state": {"method": "r²SCAN+rVV10", "program": "our DFT code", "energy_above_hull_meV_per_atom": 12, "magnetic_order": "ferromagnetic", "kind_of_order_is_decided_in_this_method": false}, "notes_on_the_results": {"notes": ["Part of Pa 6d lies far down, among the s bands, which pull its lower mark down to −13.4 eV, and can pull its centre too, which comes out at −5.50 eV, so neither is given as a value.", "Part of Np 6d lies far down, among the s bands, which pull its lower mark down to −13.4 eV, and can pull its centre too, which comes out at −5.20 eV, so neither is given as a value.", "The highest energy at which Rb 4p holds most of the states is −11.77 eV, and the next band begins 6.35 eV above that.", "The remaining notes are on the crystal's structure and ground state.", "The magnetic order is undecided, since the lowest states are too close to rank with confidence.", "The gap depends on the order: in r²SCAN+rVV10 and on the same k-points, another state, with opposed spins and no net moment, has a gap that is 0.12 eV wider."]}, "run_times": {"this_property": ["Our DFT code, r²SCAN+rVV10 single point with density of states (15 atoms, 5×5×5 k-mesh, 8×8×8 k-mesh for the density of states, spin-polarised): 6.1 min on 16 vCPUs (Intel Xeon)."]}}